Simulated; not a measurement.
{"formula": "NaCa3RuO6", "space_group": "R-3c", "property": "electronic permittivity and Born charges", "method": {"name": "HSE06 perturbation theory, with the ions held, on the structure from r²SCAN, in its magnetic order", "program": "dft", "known_error": "In our tests of HSE06 on 15 magnetic insulators, beside four in which it gave no value or didn't finish, the electronic permittivity was typically 6% from the measured one, and no crystal's mean error was much over 10%, except in two compounds of Eu, whose values were 20 and 51% too high, but no tested crystal had a moment on a 4d or 5d metal."}, "notes": ["The indices and the reflectance, at normal incidence, hold well below the gap and above the vibrations, and the polarisability is by Clausius and Mossotti's relation. A single permittivity is a mean over directions, and the single index and the reflectance follow from the mean electronic permittivity. The principal indices are listed lowest first, and the birefringence is their spread.", "Tensors have x along a and y in the plane of a and b, and a Born tensor is that of the atom at its site's listed position, with a row for each direction of the field.", "The structure's stability wasn't tested in HSE06.", "The remaining notes are on the crystal's structure and ground state.", "r²SCAN can choose the wrong magnetic order, or give one to a crystal that really has none."], "caution": "The crystal's structure or ground state is in some doubt; see the notes after the results.", "values": {"electronic_permittivity": 4.33, "refractive_index": 2.08, "principal_refractive_indices": [2.032, 2.104, 2.104], "birefringence": 0.072, "reflectance_below_the_gap": 0.123, "electronic_polarisability_Å3_per_formula_unit": 17.1, "electronic_permittivity_tensor": [[4.43, 0, 0], [0, 4.43, 0], [0, 0, 4.13]], "born_charges_e": [{"site": "Na", "mean": 0.95, "tensor": [[0.71, 0, 0], [0, 0.71, 0], [0, 0, 1.43]]}, {"site": "Ca", "mean": 2.56, "tensor": [[2.49, 0, 0], [0, 2.89, 0.58], [0, 0.46, 2.3]]}, {"site": "Ru", "mean": 5.57, "tensor": [[5.76, 0.22, 0], [-0.22, 5.76, 0], [0, 0, 5.2]]}, {"site": "O", "mean": -2.37, "tensor": [[-1.95, 0.63, -0.44], [0.41, -2.89, 0.99], [-0.45, 1.06, -2.26]]}]}, "structure": {"cell": {"a": 9.209, "c": 11.133}, "sites": [["Na", "6a", 0, 0, 0.25], ["Ca", "18e", 0.3557, 0, 0.25], ["Ru", "6b", 0, 0, 0], ["O", "36f", 0.0309, 0.1886, 0.3999]], "relaxed_in": "r²SCAN", "starting_structure": "a calculated one from the Materials Project"}, "ground_state": {"method": "r²SCAN", "program": "dft", "energy_above_hull_meV_per_atom": 0, "magnetic_order": "antiferromagnetic"}, "notes_on_the_results": {"notes": ["The remaining notes are on the crystal's structure and ground state.", "Without a U, the gap in r²SCAN of a compound with moments on an open d shell can be several times too narrow.", "The ground state leaves out spin–orbit coupling, which is strong on Ru, and can change or remove the moments, and with them the order and any gap."]}, "run_times": {"this_property": ["HSE06 single point (22 atoms, 3×3×3 k-mesh, spin-polarised): 30 s on 16 vCPUs (AMD EPYC).", "HSE06 DFPT permittivity and Born charges with their ground state (22 atoms, 3×3×3 k-mesh, further k-points of its own for the field's response, spin-polarised): 3.6 min on 32 vCPUs (Intel Xeon).", "Together these used 2.0 vCPU-hours."]}}